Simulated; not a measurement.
{"formula": "Tl2PtCl6", "space_group": "Fm-3m", "property": "orbital make-up of the electronic states", "method": {"name": "r²SCAN+rVV10, with Löwdin's projections of the states", "program": "our DFT code", "known_error": "In our tests on 61 crystals, our DFT code and VASP agreed within 0.05 eV on a centre and 1 point on a share nine times in ten, but another choice of orbitals often changes a share by 10 to 60% of itself, and typically moves a centre by 0.1 eV, or by 0.3 for an early metal's d and 0.7 for a metal's p."}, "notes": ["Our DFT code projects the states on free atoms' orbitals, made orthogonal by Löwdin's method, and our own script averages over energy, so counts and shares are approximate.", "A shell's centre is the mean energy of the middle 80% of its filled states, over all its element's atoms, and its marks are the means around their 10% and 90% points. Its count includes its share of the bonds, so a formally empty shell has one too.", "Energies are from the valence-band top, and states are counted down to −12 eV, or −17 for Tl 6s, Tl 6p and Cl 3p. A shell may have gaps between its marks, so its centre is a mean and needn't be a level. Weight in a distant band can pull a mark far out, and the centre too.", "The shares of the highest filled and the lowest empty state are means over any states that are degenerate with them. Those within 0.3 eV can differ, since a flatter band nearby can outweigh that state.", "The rest of the states lies in shells that aren't named, such as most elements' outer s, or in no orbital, as between the atoms. Most metals' empty p shells aren't projected on, so their neighbours' counts and shares take in part of that weight.", "These states are calculated without spin–orbit coupling, which would split Pt 5d and Tl 6p.", "The remaining notes are on the crystal's structure and ground state.", "In our tests on compounds of Rh, Ir, Pd, Pt or Au with oxygen or a halogen, the gap in r²SCAN+rVV10 was typically 30 to 50% narrower than HSE06's, which may itself be too wide."], "structure": {"cell": {"a": 9.694}, "sites": [["Tl", "8c", 0.25, 0.25, 0.25], ["Pt", "4a", 0, 0, 0], ["Cl", "24e", 0.2399, 0, 0]], "relaxed_in": "r²SCAN+rVV10", "starting_structure": "a measured one from the Crystallography Open Database"}, "values": {"filled_shells": {"Tl 6s": {"electrons_per_atom": 2.0, "centre_eV": -2.65, "lower_mark_eV": -4.8, "upper_mark_eV": -0.2}, "Tl 6p": {"electrons_per_atom": 0.7, "centre_eV": null, "lower_mark_eV": null, "upper_mark_eV": -0.8}, "Pt 5d": {"electrons_per_atom": 8.0, "centre_eV": -3.61, "lower_mark_eV": -5.2, "upper_mark_eV": -0.4}, "Cl 3p": {"electrons_per_atom": 5.3, "centre_eV": -2.06, "lower_mark_eV": -4.9, "upper_mark_eV": -0.5}}, "shares_within_0.3_eV_of_the_valence_band_top_percent": {"Cl 3p": 57, "Tl 6s": 21, "Pt 5d": 21, "Tl 6p": 1, "the rest": 1}, "shares_within_0.3_eV_of_the_conduction_band_bottom_percent": {"Cl 3p": 51, "Pt 5d": 41, "Tl 6p": 1, "the rest": 8}, "shares_of_the_highest_filled_state_percent": {"Cl 3p": 57, "Pt 5d": 22, "Tl 6s": 20, "the rest": 1}, "shares_of_the_lowest_empty_state_percent": {"Cl 3p": 48, "Pt 5d": 43, "Tl 6p": 1, "the rest": 9}}, "ground_state": {"method": "r²SCAN+rVV10", "program": "our DFT code", "energy_above_hull_meV_per_atom": 0, "magnetic_order": "none"}, "notes_on_the_results": {"notes": ["Part of Tl 6p lies far down, among the s bands, which pull its lower mark down to −14.8 eV, and can pull its centre too, which comes out at −5.10 eV, so neither is given as a value."]}, "run_times": {"this_property": ["Our DFT code, r²SCAN+rVV10 single point with density of states (9 atoms, 5×5×5 k-mesh, 10×10×10 k-mesh for the density of states): 8 s on 16 vCPUs (AMD EPYC)."]}}